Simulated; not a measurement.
{"formula": "Ba5In4Te4S7", "space_group": "Imm2", "property": "effective masses", "method": {"name": "r²SCAN+rVV10 without spin–orbit coupling or phonons, as the bare bands' conductivity masses, averaged over each edge's carriers at 300 K", "program": "The DFT code and BoltzTraP2 26.3.1", "known_error": "In our tests against HSE06 with spin–orbit coupling, r²SCAN's mean masses were 8% off for the electrons of 12 semiconductors and 13% off for the holes of nine, which were mostly too light."}, "notes": ["A carrier's mass is the harmonic mean over directions.", "The distance to the next band is the least at one k-point, among the states within 0.1 eV of the edge.", "Spin–orbit coupling on its heavy atoms can change the masses markedly.", "Values are capped at 50 mₑ. A heavier mass is only rough, and the interpolation's noise can make it far too light.", "Coordinates of k are in the reciprocal axes of the conventional cell.", "The remaining notes are on the crystal's structure and ground state.", "The gap in r²SCAN+rVV10 is typically 20 to 30% too narrow, by our tests."], "values": {"electron_mass_mₑ": 0.25, "electron_masses_by_direction_mₑ": {"along a": 0.15, "along b": 0.37, "along c": 0.44}, "electron_density_of_states_mass_mₑ": 0.27, "effective_density_of_conduction_states_at_300_K_per_cm3": 3.5e+18, "conduction_bottom_at": "Γ", "distance_to_the_next_conduction_band_eV": 0.15, "hole_mass_mₑ": 0.97, "hole_masses_by_direction_mₑ": {"along c": 0.39, "along a": 1.9, "along b": "over 50"}, "hole_density_of_states_mass_mₑ": 1.5, "effective_density_of_valence_states_at_300_K_per_cm3": 4.7e+19, "valence_top_at": "zone-boundary point k = (0, 1, 0)", "distance_to_the_next_valence_band_eV": 0.29}, "structure": {"cell": {"a": 4.391, "b": 39.104, "c": 7.361}, "sites": [["Ba", "2a", 0, 0, 0], ["Ba", "4d", 0, 0.1134, 0.1506], ["Ba", "4d", 0, 0.1846, 0.6505], ["In", "4d", 0, 0.302, 0.6298], ["In", "4d", 0, 0.4458, 0.0092], ["Te", "4d", 0, 0.0893, 0.6524], ["Te", "4d", 0, 0.2407, 0.0633], ["S", "2b", 0, 0.5, 0.1831], ["S", "4d", 0, 0.3418, 0.8835], ["S", "4d", 0, 0.3474, 0.3977], ["S", "4d", 0, 0.4476, 0.6744]], "relaxed_in": "r²SCAN+rVV10", "starting_structure": "a measured one from the Crystallography Open Database"}, "ground_state": {"method": "r²SCAN+rVV10", "program": "dft", "energy_above_hull_meV_per_atom": 1, "magnetic_order": "none"}, "notes_on_the_results": {"notes": ["The valence band comes within 0.02 eV of its top at Γ too.", "Holes, whose edge lies at the zone-boundary point k = (0, 1, 0): 0.39 mₑ along c, 1.93 along a and 95 along b, with a harmonic mean of 0.97. Their band comes within 0.02 eV of that edge at Γ, where the gap counts as direct. Their density-of-states mass, with all bands and valleys, is 1.53 mₑ. At the edge's own wavevector, the next band lies 0.42 eV lower. Among the states within 0.1 eV of the edge, that vertical distance falls to about 0.29 eV."]}, "run_times": {"this_property": ["r²SCAN+rVV10 single point with band energies, 6 runs (20 atoms, 36 k-points): from 20 s (bands at 27 k-points) to 98 s (bands at 320 k-points) on 16 vCPUs (AMD EPYC), summing to 6.4 min.", "BoltzTraP2, band interpolation and Boltzmann transport (20 atoms, 6 bands, 320 irreducible k-points): 7 s on 4 vCPUs (AMD EPYC).", "Together these used 1.7 vCPU-hours."]}}